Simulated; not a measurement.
{"formula": "KNaO", "space_group": "P4/nmm", "property": "effective masses", "method": {"name": "r²SCAN without spin–orbit coupling or phonons, as the bare bands' conductivity masses, averaged over each edge's carriers at 300 K", "program": "The DFT code and BoltzTraP2 26.3.1", "known_error": "We have no test on bands as narrow as its holes', whose masses depend strongly on the functional, and whose real carriers often hop as small polarons, while in our tests the electrons' masses of 12 semiconductors were 8% off HSE06's."}, "notes": ["A carrier's mass is the harmonic mean over directions.", "The distance to the next band is the least at one k-point, among the states within 0.1 eV of the edge.", "The remaining notes are on the crystal's structure and ground state.", "The gap in r²SCAN is typically 20 to 30% too narrow, by our tests."], "structure": {"origin_choice": 2, "cell": {"a": 3.966, "c": 6.175}, "sites": [["K", "2c", 0.25, 0.25, 0.365], ["Na", "2a", 0.75, 0.25, 0], ["O", "2c", 0.25, 0.25, 0.7937]], "relaxed_in": "r²SCAN", "starting_structure": "a calculated one from the Materials Project"}, "values": {"electron_mass_mₑ": 0.39, "electron_masses_by_direction_mₑ": {"in the ab plane": 0.38, "along c": 0.41}, "electron_density_of_states_mass_mₑ": 0.39, "effective_density_of_conduction_states_at_300_K_per_cm3": 6e+18, "conduction_bottom_at": "Γ", "distance_to_the_next_conduction_band_eV": 1.38, "hole_mass_mₑ": 4.4, "hole_masses_by_direction_mₑ": {"in the ab plane": 3.6, "along c": 8.1}, "hole_density_of_states_mass_mₑ": 6.9, "effective_density_of_valence_states_at_300_K_per_cm3": 4.6e+20, "valence_top_at": "Z", "distance_to_the_next_valence_band_eV": 0.0}, "ground_state": {"method": "r²SCAN", "program": "dft", "energy_above_hull_meV_per_atom": 2, "magnetic_order": "none"}, "notes_on_the_results": {"notes": ["Two bands meet at the valence top."]}, "run_times": {"this_property": ["r²SCAN single point with band energies, 6 runs (6 atoms, 96 k-points): from 7 s (bands at 65 k-points) to 10 s (bands at 320 k-points) on 4 vCPUs (AMD EPYC), summing to 50 s.", "BoltzTraP2, band interpolation and Boltzmann transport (6 atoms, 6 bands, 550 irreducible k-points): 30 s on 4 vCPUs (AMD EPYC).", "Together these used 5.3 vCPU-minutes."]}}